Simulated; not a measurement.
{"formula": "AgPS3", "space_group": "C2/m", "property": "lattice thermal conductivity", "of": {"temperature_K": 300}, "method": {"name": "the phonons' Boltzmann equation with three-phonon, four-phonon and isotope scattering, and wave-like tunnelling between branches, on forces from r²SCAN", "program": "The DFT code, phono3py 4.13 and FourPhonon 1.3, with our own scripts for the force constants", "known_error": "In our tests near 300 K, some in PBEsol, crystals that were too anharmonic for this method or had imaginary modes came out at 0.3 to 4 times the measured value."}, "notes": ["An element's sites are numbered in the order in which the structure lists them.", "Wavevectors q are in the reciprocal axes of the conventional cell.", "The remaining notes are on the crystal's structure and ground state.", "r²SCAN puts Cu's and Ag's filled d levels too high, so such a compound's gap is typically 0.6 to 1.1 eV too narrow, and can close."], "caution": "Some of these results are doubtful; see the notes after them.", "structure": {"cell": {"a": 11.604, "b": 7.022, "c": 7.064, "beta": 129.31}, "sites": [["Ag", "4g", 0, 0.23, 0], ["P", "4i", 0.1523, 0, 0.5886], ["S", "4h", 0, 0.2215, 0.5], ["S", "4i", 0.2, 0, 0.3601], ["S", "4i", 0.3227, 0, 0.9469]], "relaxed_in": "r²SCAN", "starting_structure": "a measured one from the Crystallography Open Database"}, "values": {"conductivity_W_per_m_K": null}, "ground_state": {"method": "r²SCAN", "program": "dft", "energy_above_hull_meV_per_atom": 6, "magnetic_order": "none"}, "notes_on_the_results": {"notes": ["The conductivity isn't settled, since at 300 K the calculated widths of its phonons are on average 9.8% of their frequencies, and we trust this perturbation theory only up to 8%. The fitted force constants give no imaginary phonon.", "The solution itself came to 0.62 W/(m K), as a mean over directions. That and the figures below may be far off, and count as no values. In our tests, crystals that were too anharmonic mostly came out at 0.4 to 0.9 times their measured conductivities, but CuI at 4 times. The force constants were fitted to the forces in 142 randomly displaced supercells, with Born charges found by perturbation theory with r²SCAN.", "By direction, the solution came to 0.60 W/(m K) along a, 0.40 along b and 0.58 along c, and its principal values are 0.40, 0.51 and 0.94. The lowest lies along b.", "The heat capacity is 1.61 MJ/(m³ K). In displacements as large as classical thermal motion's, the cubic forces are 18% of the harmonic ones. The strongest bonds set that figure, which says little of a loosely held atom. Over all the modes, most of which carry little heat, the phonons' widths are on average 9.8% of their frequencies. Four-phonon collisions make 28% of the scattering of those that carry the heat.", "Half of the heat is carried by phonons below 27 cm⁻¹, and nine tenths below 502, in a spectrum that reaches 635 and whose widest gap runs from 297 to 368. Half is carried by free paths of over 6.7 nm, in modes that hold 0.85% of the heat capacity. Half is carried by phonons that are faster than 1.6 km/s, and half by those that live longer than 3.9 ps. These medians follow whichever modes still carry the heat, so more scattering can raise them. Those figures are of the mean over directions. In the worst one, half of the heat is carried by modes that hold 0.39% of the heat capacity, and the carriers' velocities have a median component that way of 1.0 km/s, and their lifetimes a median of 4.0 ps. In the best, those are 0.69%, 1.4 km/s and 3.5 ps.", "By frequency, in steps of 100 cm⁻¹ from zero, the shares of the heat are 78, 7, 3, 0, 1 and 8%, with 3% above 600. By branch, counted from the lowest at each wavevector, the first 6 carry 23, 29, 12, 6, 1 and 1%, and the other 24 together 27%.", "These are the 8 modes with the largest shares of the heat on this mesh of 810 wavevectors, each with its number of equivalent wavevectors, its frequency, speed and lifetime, and their joint share: branch 2 at q = (2/9, 0, −1/9), ×2, 11 cm⁻¹, 2.5 km/s, 43 ps, 5.6%; branch 2 at q = (2/9, 1/9, −1/9), ×4, 17 cm⁻¹, 2.4 km/s, 20 ps, 4.1%; branch 1 at q = (1/45, 0, −1/9), ×2, 10 cm⁻¹, 1.9 km/s, 50 ps, 3.7%; branch 3 at q = (1/45, 0, −1/9), ×2, 21 cm⁻¹, 3.1 km/s, 14 ps, 2.8%; branch 1 at q = (2/9, 1/9, −1/9), ×4, 11 cm⁻¹, 1.4 km/s, 31 ps, 2.1%; branch 2 at q = (1/45, 1/9, −1/9), ×4, 12 cm⁻¹, 1.6 km/s, 22 ps, 1.9%; branch 2 at q = (0, 1/9, 0), ×2, 10 cm⁻¹, 1.9 km/s, 27 ps, 1.7%; branch 2 at q = (1/5, 1/9, 0), ×4, 18 cm⁻¹, 1.9 km/s, 14 ps, 1.6%. The modes nearest Γ also stand for the longer waves that the mesh misses, so their shares, and those of the lowest frequencies, depend on the mesh. The four-phonon rates are sampled at random, so the lifetime and share of a mode that is scattered mostly that way can be far off.", "It would be 42% higher without four-phonon scattering, the same with one isotope of each element, and the same by relaxation times. Tunnelling between modes gives 31% of it, or 0.19 W/(m K), which is left out of the shares of the heat above. Our own correction for the longest sound waves, which phono3py's mesh samples poorly, gives 10% of the conductivity. In grains of 100 nm, whose walls scatter every phonon, it is 0.55 W/(m K), or 89% as much. Of the heat in those grains, tunnelling aside, half is carried below 31 cm⁻¹ and nine tenths below 509, and the lowest three branches carry 58%. With the bulk crystal's tunnelling, the conductivity within such a grain is 0.55 W/(m K) along a, 0.36 along b and 0.49 along c. Tunnelling isn't calculated again for the mean values without four-phonon scattering, with one isotope of each element and in grains, but is held at 0.19 W/(m K).", "By the fitted force constants, the lowest optical mode at Γ is 35 cm⁻¹, moving the atoms mostly along a, with 90% of its kinetic energy on Ag; and the lowest mode of the waves that double the cell, at q = (1/2, 1/2, 0), is 22 cm⁻¹, with 69% of its kinetic energy on Ag and 28% on S (16% on S3). Under 40 cm⁻¹ the fit can be off by tens of cm⁻¹, and can hide a weak instability.", "At 300 K its phonons are strongly damped. Heat then also shifts their frequencies, which is left out, and can change the value by a third or more.", "A separate calculation of its harmonic spectrum, by frozen waves, found no imaginary mode at its own wavevectors.", "The remaining notes are on the crystal's structure and ground state.", "Its volume ends 5% larger than in the measured structure from which it began, which is beyond the usual error."]}, "run_times": {"this_property": ["Drawing of randomly displaced supercells: 1 s on 4 vCPUs (AMD EPYC).", "r²SCAN single point, 114 runs: from 6 s (50 atoms, 6 k-points) to 25 s (50 atoms, 12 k-points) on 16 vCPUs, summing to 22 min.", "r²SCAN single point, 32 runs (30 atoms): from 16 s (9 k-points) to 32 s (12 k-points) on 4 vCPUs (AMD EPYC), summing to 11 min.", "r²SCAN DFPT permittivity and Born charges with their ground state (10 atoms, 4×4×4 k-mesh, further k-points of its own for the field's response): 10 s on 16 vCPUs (AMD EPYC).", "phono3py and FourPhonon, phonon Boltzmann transport with three-phonon scattering and randomly sampled four-phonon processes, after a fit of force constants to given forces (10 atoms, 810 three-phonon q-points): 4.3 min on 16 vCPUs (AMD EPYC).", "Together these used 7.7 vCPU-hours."]}}